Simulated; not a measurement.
{"formula": "Pb2Se5", "space_group": "P1", "property": "refractive index and optical absorption", "method": {"name": "r²SCAN+rVV10 by independent particles, moved to HSE06's gap, without excitons, local fields, phonons or spin–orbit coupling", "program": "dft", "known_error": "In our tests on 54 crystals with direct gaps over 1.2 eV, it missed the refractive index measured below the gap by 3% on average, while Abbe numbers were about a quarter too high, and absorption near the edge was often only half the measured."}, "notes": ["Local fields, which are strong in a molecule or a molecular ion, would lower the index most along its bonds, and can halve the birefringence. If p, d or f levels of Pb form a band edge, spin–orbit coupling mixes them, which can brighten a weak or forbidden transition, though not one that parity forbids, and can shrink the spread between polarisations.", "Coordinates of k are in the reciprocal axes of the conventional cell.", "The remaining notes are on the crystal's structure and ground state.", "The ground state's two gaps alone don't show whether spin–orbit coupling has inverted the bands.", "Without spin–orbit coupling, the gap in r²SCAN+rVV10 of a compound of Pb, Bi or Po can be far wider than the real one, as it is in PbTe and Bi₂Te₃."], "caution": "Some of these results are doubtful; see the notes after them.", "structure": {"cell": {"a": 5.412, "b": 6.06, "c": 6.213, "alpha": 95.35, "beta": 94.67, "gamma": 106.42}, "sites": [["Pb", "1a", 0, 0, 0], ["Pb", "1a", 0.2205, 0.483, 0.4666], ["Se", "1a", -0.0156, -0.0627, 0.4948], ["Se", "1a", 0.1411, 0.5626, 0.99], ["Se", "1a", 0.5566, 0.5569, 0.8929], ["Se", "1a", 0.5732, 0.246, 0.2475], ["Se", "1a", 0.5778, 1.0054, 0.5402]], "relaxed_in": "r²SCAN+rVV10", "starting_structure": "a calculated one from the Alexandria database"}, "values": {"refractive_index_at_long_wavelengths": 3.64, "electronic_permittivity": 13.3, "refractive_index_at_589_nm": 4.38, "refractive_index_at_589_nm_by_polarisation": {"at 45° from b": 3.58, "at 15° from a": 4.63, "at 39° from c": 4.83}, "birefringence_at_long_wavelengths": 0.775, "birefringence_at_589_nm": 1.251, "abbe_number": null, "onset_of_direct_absorption_at_1_per_μm_eV": 0.97, "onset_above_band_gap_eV": 0.26, "onset_of_direct_absorption_at_10_per_μm_eV": 1.87, "direct_absorption_at_589_nm_per_μm": 24, "efficiency_of_an_ideal_solar_cell_0.5_μm_thick_by_direct_absorption_percent": 18.8}, "ground_state": {"method": "r²SCAN+rVV10", "program": "dft", "energy_above_hull_meV_per_atom": 88, "magnetic_order": "none"}, "notes_on_the_results": {"notes": ["Every transition is moved up by 0.39 eV, which makes the least direct gap 0.96 eV, as in HSE06. The band gap in HSE06 is 0.71 eV, and without phonons nothing is absorbed between the two.", "The transition across r²SCAN+rVV10's least direct gap, at a point near k = (−0.5, 0.47, 0.05), is weak: its Kane energy 2|p|²/m is 0.88 eV, as a mean over polarisations. The first transition at that point whose mean Kane energy is 1 eV or more lies 1.23 eV higher.", "Some polarisation reaches 1 per μm at 0.96 eV, and at 1.32 eV all of them do, a spread of 0.37 eV. The first polarisation lies at 52° from a and the last at 28° from c, 89° apart.", "Up to 8 eV, the mean ε₂, smoothed, has a peak of 17 at 3.9 eV.", "Light of 589 nm lies above the direct gap, so the index there is the real part of a complex one, which we haven't tested and which can change fast with the wavelength. The mean index doesn't rise from 656 nm to 486, where it is 4.50 and 3.97, so it has no Abbe number.", "Sunlight (AM1.5G) offers 60.1 mA/cm² above the band gap of 0.71 eV, of which a film 500 nm thick on a mirror, with no reflection at its front, absorbs 47.7 by direct transitions. With only the radiative loss of a perfect absorber with that gap, a film's efficiency would be 18.8%.", "Spin–orbit coupling, which is left out, narrows the least direct gap by 0.12 eV, and may move the onsets by as much.", "The onsets share the error of HSE06's gap. In our tests on 27 semiconductors to which it gave under 1 eV, HSE06 missed the measured gap by 0.2 eV on average.", "The remaining notes are on the crystal's structure and ground state.", "The crystal's relaxation moved far from the starting structure."]}, "run_times": {"this_property": ["HSE06 single point with band energies, 3 runs (7 atoms, 80 k-points): from 31 s (bands at 14 k-points) to 53 s (bands at 9 k-points) on 16 vCPUs, summing to 2.0 min.", "r²SCAN+rVV10 single point with independent-particle optics, 2 runs (7 atoms, 180 k-points): 20 s (1 k-point for the optics, 12 empty bands) and 3.2 min (36 empty bands) on 16 vCPUs (AMD EPYC).", "Together these used 89 vCPU-minutes."]}}